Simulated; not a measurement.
{"formula": "Sc5Sb4Te", "space_group": "Immm", "property": "orbital make-up of the electronic states", "method": {"name": "r²SCAN+rVV10, with Löwdin's projections of the states", "program": "our DFT code", "known_error": "In our tests on 61 crystals, our DFT code and VASP agreed within 0.05 eV on a centre and 1 point on a share nine times in ten, but another choice of orbitals often changes a share by 10 to 60% of itself, and typically moves a centre by 0.1 eV, or by 0.3 for an early metal's d and 0.7 for a metal's p."}, "notes": ["Our DFT code projects the states on free atoms' orbitals, made orthogonal by Löwdin's method, and our own script averages over energy, so counts and shares are approximate.", "A shell's centre is the mean energy of the middle 80% of its filled states, over all its element's atoms, and its marks are the means around their 10% and 90% points. Its count includes its share of the bonds, so a formally empty shell has one too.", "Energies are from the Fermi level, and states are counted down to −17 eV. A shell may have gaps between its marks, so its centre is a mean and needn't be a level. Weight in a distant band can pull a mark far out, and the centre too.", "Densities of states are of both spins, and are converged to about 5%, except beside narrow peaks and in dips. Those at the Fermi level are averaged over about 0.1 eV, so beside a steep edge they take in its tail.", "The rest of the states lies in shells that aren't named, such as most elements' outer s, or in no orbital, as between the atoms. Most metals' empty p shells aren't projected on, so their neighbours' counts and shares take in part of that weight.", "The d shell of Sc is wide enough to take in part of the neighbours' states, so its weight in the filled states and at the Fermi level can be too high.", "These states are calculated without spin–orbit coupling, which would split Sb 5p and Te 5p."], "values": {"filled_shells": {"Sc 3d": {"electrons_per_atom": 1.8, "centre_eV": -2.65, "lower_mark_eV": -6.7, "upper_mark_eV": -0.8}, "Sb 5s": {"electrons_per_atom": 1.6, "centre_eV": -9.75, "lower_mark_eV": -10.4, "upper_mark_eV": -8.5}, "Sb 5p": {"electrons_per_atom": 4.0, "centre_eV": -2.88, "lower_mark_eV": -4.6, "upper_mark_eV": -1.6}, "Te 5s": {"electrons_per_atom": 1.7, "centre_eV": -12.62, "lower_mark_eV": -12.9, "upper_mark_eV": -11.5}, "Te 5p": {"electrons_per_atom": 4.7, "centre_eV": -4.25, "lower_mark_eV": -5.3, "upper_mark_eV": -2.6}}, "states_at_the_fermi_level_per_eV_per_atom": 0.25, "mean_states_per_eV_per_atom_in_ranges_from_the_fermi_level": {"−1.5 to 0 eV": 0.18, "−0.3 to 0 eV": 0.21, "0 to 0.3 eV": 0.32, "0 to 1.5 eV": 1.01}, "shares_at_the_fermi_level_percent": {"Sc 3d": 82, "Sb 5p": 10, "Te 5p": 2, "the rest": 6}, "states_at_the_fermi_level_per_eV_per_atom_of_its_element": {"Sc 3d": 0.41, "Sb 5s": 0.002, "Sb 5p": 0.063, "Te 5s": 0.002, "Te 5p": 0.042}}, "structure": {"cell": {"a": 4.145, "b": 5.854, "c": 20.718}, "sites": [["Sc", "2a", 0, 0, 0], ["Sc", "4i", 0, 0, 0.1993], ["Sc", "4i", 0, 0, 0.3956], ["Sb", "4j", 0.5, 0, 0.0993], ["Sb", "4j", 0.5, 0, 0.2991], ["Te", "2d", 0.5, 0, 0.5]], "relaxed_in": "r²SCAN+rVV10", "starting_structure": "a calculated one from the Alexandria database"}, "ground_state": {"method": "r²SCAN+rVV10", "program": "our DFT code", "energy_above_hull_meV_per_atom": 5, "magnetic_order": "none"}, "notes_on_the_results": {"notes": ["Within 1.5 eV of the Fermi level the density of states, per eV and atom and averaged over about 0.1 eV, is highest (2.40) at the upper end of that range. Within 1.5 eV of the Fermi level it is lowest (0.12) at −0.75 eV."]}, "run_times": {"this_property": ["Our DFT code, r²SCAN+rVV10 single point with density of states (10 atoms, 9×9×9 k-mesh, 16×16×16 k-mesh for the density of states): 72 s on 16 vCPUs (AMD EPYC)."]}}